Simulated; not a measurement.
{"reaction": "Hf(NMe2)4(thf) → Hf(NMe2)4 + THF", "what": "Loss of thf from tetrakis(dimethylamido)(tetrahydrofuran)hafnium as a neutral molecule, in the gas", "ligands": {"NMe2": "dimethylamido", "thf": "tetrahydrofuran"}, "about": "Each species is calculated as one uncharged molecule in vacuum, in its lowest form found, whatever its form in a real solid, liquid or vapour. Molecules are chosen to fill series, and some have never been made.", "series": ["Loss of thf from M(NMe2)4(thf) as a neutral molecule, in the gas", "Loss of L from Hf(NMe2)4L as a neutral molecule, in the gas", "Loss of thf from Hf(thf)Z4 as a neutral molecule, in the gas"], "method": {"program": "The DFT code, in Gaussian basis sets, with all electrons and scalar relativity (X2C).", "structures": "Shapes, conformers and spins were searched with the learned potential OrbMol-v2. The lowest few of each spin were then relaxed in PBE0-D3(BJ), which also gave the harmonic vibrations. That used x2c-TZVPPall on C and H, and the energies' basis on other atoms.", "energies": "Single points on those structures, each with a search for lower electronic states, in x2c-TZVPPall (quadruple zeta from K on) with added diffuse functions, and with no counterpoise correction. Open shells are unrestricted, and so is a singlet where that lowers it. Each species has the spin that is lowest in ωB97M-V, which is the main method. ωB97M(2) is a double hybrid.", "thermal_terms": "An ideal gas at 1 bar, of rigid rotors with PBE0-D3(BJ)'s unscaled harmonic vibrations. The entropy of modes under about 100 cm⁻¹ is damped by Grimme's formula. Only one conformer counts, so entropies and free energies of floppy molecules are rough. All the methods share these terms, and the spin–orbit shift.", "charges_and_bond_orders": "Intrinsic charges and spin populations come from the DFT code's own form of intrinsic atomic orbitals, and bond orders are Wiberg–Mayer indices in similar orbitals.", "spin_orbit_coupling": "Its shift is that of self-consistent two-component PBE0, in a triple-zeta basis with spin–orbit core potentials on heavy atoms. A light degenerate radical has its first-order lowering instead, and a free F, Cl or Br atom has its hydride's shift plus that lowering (an atom's from the DFT code's built-in PBE atom)."}, "check_against_measurements": "This reaction counts as unchecked, as the check had too few cases like it. On 25 measured binding enthalpies of neutral ligands (mostly CO on transition metals, and amines and ethers on group 13), ωB97M-V is off by a mean of 13 kJ/mol (12%), and misses the marks that were set beforehand.", "check_of_the_search": "Of 139 random reactions that were searched again, with 2.5 times the effort and other random starts, 0 of 263 species and 2 of 32 saddles came out over 4 kJ/mol lower. The largest fall in a barrier was 41 kJ/mol (13%). The reaction enthalpies moved by a mean of 0.1 kJ/mol (0.04%). That leaves out 1 whose repeat hadn't ended.", "products_less_reactants": {"enthalpy_at_298_K_kJ_per_mol": {"ωB97M-V": 56.7, "PBE0-D3(BJ)": 44.7, "r²SCAN-D4": 47.2, "ωB97M(2)": 55.0}, "agreement": "The 4 values agree on its sign. They span 12 kJ/mol, or 21% of ωB97M-V's.", "its_parts_kJ_per_mol": {"ωB97M-V electronic energy": 63.1, "spin–orbit shift": -0.2, "PBE0-D3(BJ) zero-point energy": -6.9, "heating to 298 K": 0.8}, "PBE0-D3(BJ)_entropy_at_298_K_J_per_mol_K": 194, "ωB97M-V_Gibbs_energy_at_1_bar_kJ_per_mol": {"298 K": -1, "500 K": -41, "700 K": -79}, "D3(BJ)_dispersion's_part_of_PBE0's_value_kJ_per_mol": 36.5}, "the_broken_bond_in_PBE0-D3(BJ)": {"ligand": "thf", "distances_Å": {"Hf–O": 2.464}, "bond_order": 0.2, "relaxed_force_constant_N_per_m": 41, "ligand's_intrinsic_charge_e": 0.12, "ligand's_Bader_charge_e": 0.01, "electronic_energy_to_part_the_unrelaxed_fragments_kJ_per_mol": 84, "their_relaxation_afterwards_kJ_per_mol": {"the rest": -31, "the ligand": -2}}, "ceilings_on_the_rate": {"method": "A rough ceiling, as no path was searched: the equilibrium constant, times the rate at which the two products would rejoin if every collision of hard spheres 5 Å across did so, and at most kT/h. A barrier to rejoining, a change of spin or the need to line up makes the real rate lower, perhaps by powers of ten. It's the forward rate alone, in the high-pressure limit, so a small molecule at a reactor's pressure can be far slower, and a surface far faster. The rates aren't checked against measurements, and an error of 10 kJ/mol changes one 8-fold at 300 °C. The methods share their entropies, whose error can be tenfold too, and isn't in the spread.", "200 °C": "In every method it's at the cap that kT/h sets, 10^13.0 per s, so the energies don't limit it.", "300 °C": "In every method it's at the cap that kT/h sets, 10^13.1 per s, so the energies don't limit it.", "400 °C": "In every method it's at the cap that kT/h sets, 10^13.1 per s, so the energies don't limit it."}, "species": [{"species": "Hf(NMe2)4(thf)", "name": "tetrakis(dimethylamido)(tetrahydrofuran)hafnium", "formula": "C12H32HfN4O", "spin": "singlet", "starts_relaxed": {"by the learned potential": 56, "by DFT, until clearly higher": 3}, "in_PBE0-D3(BJ)": {"bonds_to_the_centre": [{"ligand": "NMe2", "count": 2, "distances_Å": {"Hf–N": 2.064}, "bond_order": 0.89, "relaxed_force_constant_N_per_m": 263, "ligand's_intrinsic_charge_e": -0.38}, {"ligand": "NMe2", "count": 2, "distances_Å": {"Hf–N": 2.051}, "bond_order": 0.9, "relaxed_force_constant_N_per_m": 279, "ligand's_intrinsic_charge_e": -0.36}, {"ligand": "thf", "count": 1, "distances_Å": {"Hf–O": 2.464}, "bond_order": 0.2, "relaxed_force_constant_N_per_m": 41, "ligand's_intrinsic_charge_e": 0.12}], "angles_degrees": {"N–Hf–N": [95, 98, 99, 117, 121], "N–Hf–O": [81, 82, 86, 179]}, "centre's_charge_e": {"intrinsic": 1.37, "Bader": 2.5}, "dipole_moment_D": 3.84, "highest_filled_level_eV": -5.17, "orbital_gap_eV": 4.81, "zero_point_energy_kJ_per_mol": 1165.9, "entropy_at_298_K_J_per_mol_K": 735, "strongest_harmonic_infrared_bands_[cm⁻¹,km/mol]": [[991, 525], [2943, 598], [2950, 497], [2969, 250], [2978, 283]], "atoms_Å": "Hf 0.000 0.000 0.000; C -0.009 -0.562 3.105; N -0.083 0.385 2.026; C -0.457 1.693 2.506; H 0.246 -1.559 2.741; H 0.752 -0.283 3.854; H -0.964 -0.642 3.646; H 0.292 2.104 3.201; H -1.417 1.676 3.044; H -0.562 2.397 1.677; C -0.485 -3.106 -0.087; N -0.578 -1.833 -0.750; C -1.275 -1.954 -2.006; H -1.478 -3.544 0.095; H 0.080 -3.844 -0.680; H 0.016 -3.016 0.879; H -2.278 -2.389 -1.876; H -0.736 -2.602 -2.715; H -1.404 -0.975 -2.474; C -1.728 2.286 -1.377; N -1.635 1.083 -0.599; C -2.932 0.657 -0.136; H -2.367 2.154 -2.265; H -0.741 2.600 -1.718; H -2.165 3.118 -0.800; H -2.857 -0.260 0.456; H -3.620 0.450 -0.971; H -3.415 1.418 0.498; C 1.492 0.912 -2.534; N 1.348 1.075 -1.113; C 2.123 2.177 -0.616; H 2.535 0.707 -2.828; H 0.884 0.078 -2.897; H 1.180 1.811 -3.088; H 1.982 2.301 0.462; H 3.203 2.040 -0.791; H 1.846 3.130 -1.095; C 3.908 -1.211 -0.502; C 4.200 -0.592 0.872; C 2.906 -0.807 1.664; O 1.943 -1.323 0.739; C 2.675 -2.054 -0.245; H 4.739 -1.801 -0.888; H 3.670 -0.434 -1.226; H 4.444 0.466 0.785; H 5.037 -1.085 1.366; H 3.043 -1.541 2.464; H 2.483 0.100 2.089; H 2.022 -2.184 -1.106; H 2.934 -3.037 0.165"}}, {"species": "Hf(NMe2)4", "name": "tetrakis(dimethylamido)hafnium (TDMAH)", "formula": "C8H24HfN4", "spin": "singlet", "starts_relaxed": {"by the learned potential": 32, "by DFT, until clearly higher": 2}, "in_PBE0-D3(BJ)": {"bonds_to_the_centre": [{"ligand": "NMe2", "count": 4, "distances_Å": {"Hf–N": 2.037}, "bond_order": 0.95, "relaxed_force_constant_N_per_m": 295, "ligand's_intrinsic_charge_e": -0.35}], "angles_degrees": {"N–Hf–N": [109, 110]}, "centre's_charge_e": {"intrinsic": 1.38, "Bader": 2.45}, "dipole_moment_D": 0.01, "highest_filled_level_eV": -5.77, "orbital_gap_eV": 5.47, "zero_point_energy_kJ_per_mol": 851.6, "entropy_at_298_K_J_per_mol_K": 632, "strongest_harmonic_infrared_bands_[cm⁻¹,km/mol]": [[989, 544], [1214, 177], [1290, 211], [2962, 997], [2994, 418]], "atoms_Å": "Hf 0.000 0.000 0.000; C -2.978 0.730 -0.700; N -1.653 0.371 -1.131; C -1.562 0.243 -2.564; H -3.298 1.694 -1.122; H -3.725 -0.018 -1.006; H -3.022 0.812 0.388; H -2.258 -0.514 -2.956; H -0.553 -0.059 -2.868; H -1.789 1.190 -3.077; C 2.290 -1.946 -0.928; N 0.897 -1.706 -0.658; C 0.079 -2.859 -0.944; H 2.461 -2.215 -1.982; H 2.885 -1.056 -0.715; H 2.688 -2.770 -0.318; H -0.980 -2.644 -0.759; H 0.353 -3.722 -0.319; H 0.166 -3.176 -1.994; C 2.376 1.677 0.791; N 1.301 1.558 -0.163; C 1.300 2.635 -1.117; H 2.343 0.863 1.524; H 2.324 2.622 1.354; H 3.363 1.642 0.306; H 0.472 2.526 -1.822; H 1.192 3.615 -0.628; H 2.233 2.668 -1.699; C -0.897 0.944 2.714; N -0.543 -0.226 1.950; C -0.604 -1.430 2.736; H -0.818 1.850 2.104; H -1.929 0.893 3.092; H -0.238 1.082 3.585; H -0.325 -2.298 2.136; H 0.078 -1.389 3.599; H -1.614 -1.607 3.134"}}, {"species": "THF", "name": "tetrahydrofuran", "formula": "C4H8O", "smiles": "C1CCOC1", "spin": "singlet"}], "run_times": ["search over shapes, conformers and spins, with the learned potential OrbMol-v2, 3 runs (13 to 50 atoms): 16 to 1,660 s each on 4 vCPUs (AMD EPYC).", "PBE0-D3(BJ) relaxations and vibrations, in the DFT code (50 atoms): 1,317 s on 32 vCPUs (AMD EPYC).", "single points in four functionals, with PBE0's charges and bond orders, in the DFT code (50 atoms): 379 s on 32 vCPUs (AMD EPYC).", "PBE0-D3(BJ) relaxations and vibrations, in the DFT code (37 atoms): 608 s on 16 vCPUs (AMD EPYC).", "single points in four functionals, with PBE0's charges and bond orders, in the DFT code (37 atoms): 178 s on 16 vCPUs (AMD EPYC).", "PBE0-D3(BJ) relaxations and vibrations, in the DFT code (13 atoms): 22 s on 4 vCPUs (AMD EPYC).", "single points in four functionals, with PBE0's charges and bond orders, in the DFT code (13 atoms): 46 s on 4 vCPUs (AMD EPYC).", "PBE0 single points without and with spin–orbit coupling, in the DFT code, 2 runs (37 to 50 atoms): 15 to 71 s each on 16 vCPUs (AMD EPYC).", "PBE0 single points without and with spin–orbit coupling, in the DFT code (13 atoms): 5 s on 4 vCPUs (AMD EPYC).", "PBE0-D3(BJ) single points of the two unrelaxed fragments, in the DFT code (37 atoms): 25 s on 16 vCPUs (AMD EPYC)."]}